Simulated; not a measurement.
{"formula": "BaCu3GaS4", "space_group": "P3_221", "property": "refractive index and optical absorption", "method": {"name": "r²SCAN by independent particles, moved to HSE06's gap, without excitons, local fields, phonons or spin–orbit coupling", "program": "dft", "known_error": "In our tests on 54 crystals with direct gaps over 1.2 eV, it missed the refractive index measured below the gap by 3% on average, while Abbe numbers were about a quarter too high, and absorption near the edge was often only half the measured."}, "notes": ["The onsets share the error of HSE06's gap. In our tests on 80 compounds of Cu or Ag, HSE06 missed the measured gap by 0.35 eV on average, and was usually too narrow.", "The remaining notes are on the crystal's structure and ground state.", "r²SCAN puts Cu's and Ag's filled d levels too high, so such a compound's gap is typically 0.6 to 1.1 eV too narrow, and can close."], "structure": {"cell": {"a": 6.316, "c": 15.539}, "sites": [["Ba", "3a", 0.4603, 0, "2/3"], ["Cu", "3b", 0.7879, 0, "1/6"], ["Cu", "6c", 0.0693, 0.4518, 0.5833], ["Ga", "3b", 0.2813, 0, "1/6"], ["S", "6c", 0.0393, 0.5387, 0.9441], ["S", "6c", 0.1137, 0.7904, 0.5017]], "relaxed_in": "r²SCAN", "starting_structure": "a calculated one from the Open Quantum Materials Database"}, "values": {"refractive_index_at_long_wavelengths": 2.56, "electronic_permittivity": 6.53, "refractive_index_at_589_nm": 2.77, "refractive_index_at_589_nm_by_polarisation": {"across c": 2.79, "along c": 2.73}, "birefringence_at_long_wavelengths": 0.042, "birefringence_at_589_nm": 0.057, "abbe_number": null, "onset_of_direct_absorption_at_1_per_μm_eV": 2.41, "onset_above_band_gap_eV": 0.05, "onset_of_direct_absorption_at_10_per_μm_eV": 3.2, "direct_absorption_at_589_nm_per_μm": 0, "efficiency_of_an_ideal_solar_cell_0.5_μm_thick_by_direct_absorption_percent": 13.7}, "ground_state": {"method": "r²SCAN", "program": "dft", "energy_above_hull_meV_per_atom": 8, "magnetic_order": "none"}, "notes_on_the_results": {"notes": ["Every transition is moved up by 0.88 eV, which makes the least direct gap 2.36 eV, as in HSE06. That is also its band gap.", "The transition across r²SCAN's least direct gap, at Γ, is allowed: its Kane energy 2|p|²/m is 2.91 eV, as a mean over polarisations (4.4 across c and 0.00 along c). That is summed over the 2 transitions within about 0.03 eV of the lowest. Another strong transition lies only 0.06 eV higher, and isn't counted.", "The polarisations' onsets lie close together: their spread, from where one reaches 1 per μm to where all do, is 0.06 eV.", "Up to 9 eV, the mean ε₂, smoothed by 0.1 eV, has a peak of 7.8 at 8.2 eV.", "The mean index rises by 0.2259 from 656 to 486 nm, for an Abbe number of 7.8, which doesn't count, since the crystal absorbs at or near those wavelengths.", "Sunlight (AM1.5G) offers 8.0 mA/cm² above the band gap of 2.36 eV, of which a film 500 nm thick on a mirror, with no reflection at its front, absorbs 7.2. With only the radiative loss of a perfect absorber with that gap, a film's efficiency would be 13.7%."]}, "run_times": {"this_property": ["HSE06 single point with band energies (27 atoms, 36 k-points, bands at 3 k-points): 88 s on 32 vCPUs (AMD EPYC).", "r²SCAN single point with independent-particle optics (27 atoms, 50 k-points, 274 bands, k·p interpolation between the k-points): 89 s on 4 vCPUs (AMD EPYC).", "r²SCAN single point with independent-particle optics (27 atoms, 50 k-points, 1 k-point for the optics, 53 empty bands): 50 s on 4 vCPUs (AMD EPYC).", "Together these used 56 vCPU-minutes."]}}